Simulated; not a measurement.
{"material": "amorphous SiO₂/largely crystalline HfO₂ with an oxide layer of 50% V and 50% Y, at 3.6×10¹⁴ cations/cm²", "family": "thinner and thicker dipole layers between amorphous silica and largely crystalline hafnia", "design": {"dopant": "V", "codopant": "Y", "share": 50, "cations": 4}, "added_cations_1e14_per_cm2": {"V": 1.81, "Y": 1.81}, "method": "Learned potentials made this structure. NEP89 quenched the two films, and PET-MAD relaxed them, and then, with every mass set to 25 u, melted the middle of the stack at 5000 K, held it at 3200 K for 4.5 ps, cooled it to 1400 K in 9 ps and then to 100 K, and relaxed it. r²SCAN at 500 eV (PAW, Γ point, dipole correction) then relaxed it for up to 12 steps, towards 0.12 eV/Å. Atoms tagged 0 stayed where the potentials put them, and those tagged 2 moved as one body. The undoped stacks' and crystalline oxides' values were calculated beforehand in the DFT code, with the same PAW files. A threshold shift is the vacuum step of a blank, which is the same stack with a layer of HfO₂, less this stack's. The blank's layer has as many cations as this one. What HSE06 adds to the blank is taken from a blank with eight. No cell was tested for whether bonds still join the silica to the hafnia.", "check_against_measurements": "At this dose the method failed its check. With La, Al and Y, mean shifts from the blank were 0.165 V off, where predicting no shift gives 0.166, though the three came out in the measured order. From the stack with no layer, which wasn't the check's zero, they were 0.05 V off. The measured values were interpolated or scaled from other doses, and the other elements and quantities are unchecked at this one. No measured shift was compared for V. Measured with Y alone, in other stacks: −0.14 V for 0.1 nm of its oxide, and −0.22 V for 0.7 nm (Zheng et al., IEEE Transactions on Electron Devices, 2022).", "limits": "There is no silicon channel, gate metal or fixed charge, and the layer was put at the interface by hand. The potentials have no explicit long-range electrostatics. PET-MAD's energies favour large dipoles more than r²SCAN's do, so it probably exaggerates differences between layers. The slab's free faces can set its gap. The melt's height is fixed by an assumed volume for each oxide, which the added thickness mostly repeats.", "note": "This is one small glass. Its step scatters from glass to glass by 0.6 to 1.2 V, depending on the layer, so only the mean of many is a prediction. A state's shares are as the DFT code divides it among the atoms, and another division would give other shares.", "zero_of_the_shifts": "The blank only adds HfO₂ to HfO₂, which should shift nothing, yet its vacuum step lies 0.21 ± 0.05 V from that of the stack with no layer, for an unknown cause. So the zero of these shifts is unsure by about that much, and those from the blank were mostly more negative than the measured ones. This layer's mean shift is negative from the blank and positive from the stack with no layer, so the calculation doesn't show which way it moves a threshold.", "threshold_shift_of_all_cells_V": {"mean": -0.202, "standard_error": 0.075, "cells": 128, "mean_from_the_stack_with_no_layer": 0.011}, "r2SCAN": {"vacuum_step_hafnia_less_silica_eV": -0.493, "slab_gap_eV": 2.35, "highest_filled_state_shares": {"O": 0.93, "Si": 0.0, "Hf": 0.05, "Y": 0.01, "V": 0.01}, "lowest_empty_state_shares": {"O": 0.27, "Si": 0.01, "Hf": 0.02, "Y": 0.0, "V": 0.7}, "threshold_shift_V": -1.375, "largest_force_left_eV_per_angstrom": 0.072, "dopants": {"V": {"effective_coordination_number": 3.67, "oxygen_bond_angstrom": 1.721, "share_of_its_oxygens_on_Si": 0.12, "share_of_its_oxygens_on_Hf": 0.62}, "Y": {"effective_coordination_number": 5.73, "oxygen_bond_angstrom": 2.304, "share_of_its_oxygens_on_Si": 0.17, "share_of_its_oxygens_on_Hf": 0.67}}, "Si_O_Si_bridges": 47, "oxygens_on_one_Si": 2, "O_O_bonds": 0}, "structure_from_the_learned_potentials": {"cell_angstrom": [10.5, 10.5, 28.0], "elements": "O O O O Si O O Si Si Si O O Si O O O O Si Si O O O O O Si Si O Si O O O O O Si Si Si O Si Si Si Si O O O O O O Si O O O O O O O O O O Si Si Si O O Si O O Si O O O Si O O O Hf O O Hf O O O Hf O O Hf O Hf Hf O O O O Hf Hf Hf O O O Hf Hf O O O O O O O Hf Hf Hf Hf O O Hf Hf O O O O Hf O O Hf Hf O Hf O Hf O O O Hf O O O O O O Hf O O O O O O Y O Y O V O O V O O O", "tags": "010010111110011101101110100110101000000001110010011010100001000001101110212112121222212221121112211222222211111112221111121121121212121222221211111111111111", "positions_angstrom": [[6.782, 2.084, 7.383], [9.418, 8.305, 10.731], [2.41, 1.189, 8.18], [6.141, 0.869, 5.143], [1.22, 6.079, 11.963], [6.708, 7.78, 6.412], [5.256, 7.336, 12.155], [10.474, 2.006, 10.719], [10.152, 5.016, 9.638], [6.462, 8.305, 11.702], [2.693, 2.922, 11.993], [4.824, 8.987, 5.264], [7.979, 6.825, 6.83], [5.129, 2.037, 11.861], [4.564, 6.089, 9.927], [0.837, 5.778, 10.434], [10.348, 5.186, 8.065], [2.449, 0.398, 9.594], [8.437, 7.379, 9.76], [9.706, 1.882, 7.786], [1.336, 1.208, 10.408], [5.618, 9.262, 14.698], [8.78, 5.804, 10.08], [5.014, 4.557, 7.58], [5.268, 0.657, 10.999], [10.426, 5.354, 6.45], [1.465, 5.712, 5.998], [1.365, 3.136, 12.86], [2.099, 9.356, 9.237], [2.702, 5.34, 8.276], [10.209, 3.459, 10.045], [10.083, 3.88, 5.893], [0.096, 2.301, 12.303], [9.359, 0.531, 8.62], [7.016, 2.098, 5.77], [4.957, 0.007, 5.871], [5.346, 5.989, 5.322], [6.513, 0.741, 8.24], [1.21, 9.049, 7.904], [5.143, 7.518, 5.931], [9.977, 2.309, 6.239], [6.947, 7.827, 10.224], [9.797, 9.274, 13.565], [1.008, 4.736, 12.858], [9.336, 6.486, 5.954], [7.905, 10.429, 8.259], [3.787, 0.297, 10.472], [2.366, 6.455, 7.148], [0.948, 1.643, 5.904], [5.979, 9.866, 11.701], [6.139, 1.113, 9.733], [7.331, 5.355, 7.019], [0.209, 7.159, 12.655], [8.602, 1.874, 5.43], [4.066, 3.559, 9.847], [1.222, 7.476, 7.694], [6.362, 3.542, 5.37], [3.753, 7.246, 6.794], [2.174, 0.802, 6.584], [4.304, 6.187, 11.546], [5.979, 4.816, 6.3], [10.334, 9.829, 8.179], [5.356, 10.391, 7.469], [4.13, 4.898, 8.896], [1.809, 9.721, 6.556], [2.766, 6.553, 11.935], [4.172, 3.295, 11.466], [3.577, 0.885, 5.764], [9.333, 0.988, 10.183], [4.652, 4.698, 12.134], [9.461, 8.255, 12.389], [8.545, 7.534, 8.149], [7.62, 5.595, 21.03], [5.748, 6.855, 15.496], [2.368, 6.714, 21.327], [2.403, 7.017, 19.22], [7.505, 4.608, 17.047], [9.37, 1.462, 21.328], [9.278, 9.56, 19.143], [7.618, 8.121, 20.838], [1.46, 3.812, 16.961], [4.118, 4.13, 22.427], [4.11, 2.874, 20.844], [5.868, 8.086, 22.79], [2.368, 1.465, 21.328], [7.534, 7.106, 17.229], [5.87, 6.712, 21.322], [4.117, 9.379, 22.425], [2.371, 5.28, 22.857], [1.962, 10.161, 15.47], [2.269, 9.454, 18.525], [0.615, 8.12, 20.841], [7.591, 8.38, 18.781], [2.446, 0.428, 17.116], [4.14, 3.082, 18.71], [5.871, 5.278, 22.85], [0.616, 2.871, 20.846], [5.844, 1.706, 19.177], [5.905, 0.489, 17.565], [5.869, 1.463, 21.327], [9.369, 2.835, 22.798], [2.366, 8.087, 22.796], [5.868, 0.027, 22.853], [2.369, 0.029, 22.854], [4.118, 0.348, 21.035], [7.618, 2.87, 20.843], [5.925, 4.217, 18.949], [9.21, 5.87, 17.062], [7.725, 3.223, 18.623], [0.717, 2.927, 18.736], [4.055, 8.399, 18.747], [4.196, 1.626, 17.168], [10.458, 9.244, 16.973], [0.618, 9.376, 22.425], [7.619, 9.375, 22.424], [9.369, 0.025, 22.855], [9.4, 7.104, 15.428], [3.985, 7.074, 17.23], [5.816, 6.977, 19.136], [9.323, 0.366, 17.636], [9.284, 6.979, 19.098], [7.619, 0.346, 21.036], [2.48, 5.645, 17.591], [5.833, 5.72, 17.452], [9.368, 8.084, 22.793], [0.507, 8.23, 18.687], [2.406, 4.28, 19.102], [7.62, 4.129, 22.423], [7.643, 1.687, 17.274], [9.367, 5.278, 22.852], [0.681, 6.669, 17.374], [0.619, 4.127, 22.43], [2.441, 1.718, 19.153], [5.867, 2.838, 22.795], [3.192, 7.942, 14.644], [0.619, 0.344, 21.035], [0.62, 5.593, 21.036], [2.367, 2.838, 22.8], [9.37, 6.712, 21.323], [4.11, 8.123, 20.841], [9.379, 1.764, 19.212], [4.118, 5.597, 21.036], [0.579, 1.382, 17.327], [7.593, 9.697, 17.004], [7.778, 8.009, 12.698], [7.595, 8.198, 15.186], [1.943, 5.704, 15.368], [0.828, 8.344, 15.047], [5.858, 9.545, 18.992], [1.046, 4.277, 15.364], [1.573, 2.841, 14.419], [9.594, 4.201, 18.431], [4.561, 8.222, 15.499], [4.182, 4.515, 17.177], [4.373, 9.552, 16.952], [9.914, 4.543, 15.517]]}, "structure_after_r2SCAN": {"cell_angstrom": [10.5, 10.5, 28.0], "elements": "O O O O Si O O Si Si Si O O Si O O O O Si Si O O O O O Si Si O Si O O O O O Si Si Si O Si Si Si Si O O O O O O Si O O O O O O O O O O Si Si Si O O Si O O Si O O O Si O O O Hf O O Hf O O O Hf O O Hf O Hf Hf O O O O Hf Hf Hf O O O Hf Hf O O O O O O O Hf Hf Hf Hf O O Hf Hf O O O O Hf O O Hf Hf O Hf O Hf O O O Hf O O O O O O Hf O O O O O O Y O Y O V O O V O O O", "tags": "010010111110011101101110100110101000000001110010011010100001000001101110212112121222212221121112211222222211111112221111121121121212121222221211111111111111", "positions_angstrom": [[6.782, 2.084, 7.383], [9.405, 8.37, 10.626], [2.41, 1.189, 8.18], [6.141, 0.869, 5.143], [1.2, 6.204, 11.93], [6.708, 7.78, 6.412], [5.268, 7.39, 12.124], [10.496, 2.036, 10.754], [10.154, 5.036, 9.644], [6.465, 8.363, 11.649], [2.677, 3.032, 12.088], [4.824, 8.987, 5.264], [7.979, 6.825, 6.83], [5.096, 2.078, 11.858], [4.568, 6.109, 9.905], [0.838, 5.829, 10.409], [10.348, 5.186, 8.065], [2.44, 0.411, 9.602], [8.429, 7.384, 9.747], [9.706, 1.882, 7.786], [1.364, 1.249, 10.436], [5.529, 9.891, 14.476], [8.775, 5.815, 10.082], [5.014, 4.557, 7.58], [5.252, 0.712, 10.981], [10.426, 5.354, 6.45], [1.465, 5.712, 5.998], [1.334, 3.26, 12.938], [2.09, 9.368, 9.241], [2.702, 5.34, 8.276], [10.226, 3.483, 10.064], [10.083, 3.88, 5.893], [0.117, 2.37, 12.338], [9.359, 0.531, 8.62], [7.016, 2.098, 5.77], [4.957, 0.007, 5.871], [5.346, 5.989, 5.322], [6.513, 0.741, 8.24], [1.21, 9.049, 7.904], [5.143, 7.518, 5.931], [9.977, 2.309, 6.239], [6.934, 7.826, 10.192], [9.888, 9.608, 13.232], [0.942, 4.874, 12.851], [9.336, 6.486, 5.954], [7.905, 10.429, 8.259], [3.79, 0.319, 10.449], [2.366, 6.455, 7.148], [0.948, 1.643, 5.904], [5.979, 9.915, 11.635], [6.129, 1.167, 9.716], [7.331, 5.355, 7.019], [0.181, 7.298, 12.565], [8.602, 1.874, 5.43], [4.02, 3.582, 9.87], [1.222, 7.476, 7.694], [6.362, 3.542, 5.37], [3.753, 7.246, 6.794], [2.174, 0.802, 6.584], [4.307, 6.239, 11.525], [5.979, 4.816, 6.3], [10.334, 9.829, 8.179], [5.356, 10.391, 7.469], [4.13, 4.898, 8.896], [1.809, 9.721, 6.556], [2.767, 6.609, 11.906], [4.143, 3.351, 11.497], [3.577, 0.885, 5.764], [9.367, 1.008, 10.183], [4.663, 4.759, 12.127], [9.476, 8.42, 12.277], [8.545, 7.534, 8.149], [7.502, 6.319, 20.823], [5.647, 7.518, 15.33], [2.25, 7.438, 21.12], [2.278, 7.736, 19.006], [7.396, 5.305, 16.86], [9.252, 2.187, 21.121], [9.159, 10.282, 18.946], [7.5, 8.845, 20.631], [1.354, 4.503, 16.788], [4.0, 4.855, 22.22], [3.992, 3.598, 20.637], [5.751, 8.811, 22.583], [2.25, 2.19, 21.121], [7.443, 7.794, 17.05], [5.752, 7.437, 21.115], [4.0, 10.104, 22.218], [2.253, 6.004, 22.65], [1.85, 10.749, 15.284], [2.149, 10.18, 18.287], [0.497, 8.845, 20.634], [7.474, 9.096, 18.582], [2.303, 1.144, 16.863], [4.008, 3.785, 18.508], [5.754, 6.003, 22.643], [0.499, 3.596, 20.639], [5.726, 2.425, 18.964], [5.778, 1.191, 17.36], [5.752, 2.187, 21.12], [9.251, 3.56, 22.591], [2.248, 8.812, 22.589], [5.751, 0.751, 22.646], [2.252, 0.753, 22.647], [4.0, 1.072, 20.828], [7.5, 3.595, 20.636], [5.804, 4.928, 18.749], [9.107, 6.549, 16.893], [7.597, 3.915, 18.424], [0.594, 3.625, 18.541], [3.931, 9.107, 18.534], [4.07, 2.321, 16.961], [10.284, 9.925, 16.753], [0.5, 10.1, 22.218], [7.501, 10.1, 22.216], [9.252, 0.75, 22.648], [9.276, 7.693, 15.218], [3.847, 7.778, 17.011], [5.69, 7.697, 18.922], [9.189, 1.071, 17.429], [9.195, 7.692, 18.879], [7.502, 1.07, 20.829], [2.351, 6.338, 17.388], [5.72, 6.412, 17.268], [9.25, 8.808, 22.586], [0.394, 8.958, 18.475], [2.283, 5.006, 18.915], [7.502, 4.853, 22.216], [7.511, 2.387, 17.071], [9.25, 6.002, 22.645], [0.595, 7.423, 17.114], [0.501, 4.852, 22.222], [2.321, 2.439, 18.945], [5.75, 3.563, 22.588], [3.113, 8.569, 14.413], [0.501, 1.069, 20.828], [0.503, 6.317, 20.829], [2.25, 3.562, 22.593], [9.253, 7.436, 21.116], [3.992, 8.847, 20.634], [9.253, 2.478, 19.001], [4.0, 6.321, 20.828], [0.449, 2.071, 17.126], [7.464, 10.389, 16.804], [7.796, 8.197, 12.639], [7.486, 8.834, 15.048], [1.792, 6.31, 15.104], [0.762, 8.887, 14.918], [5.736, 10.261, 18.794], [0.932, 4.856, 15.151], [1.48, 3.186, 14.526], [9.484, 4.908, 18.244], [4.452, 8.884, 15.301], [4.058, 5.224, 16.987], [4.282, 10.229, 16.724], [9.816, 5.123, 15.356]]}, "run_times": ["melt and quench of 2 cells with the learned potential PET-MAD, 64 runs (156 atoms): 1,928 to 7,287 s each on 4 vCPUs (AMD EPYC, Intel Xeon).", "r²SCAN relaxation, 128 runs (156 atoms): 80 to 894 s each on 16 vCPUs (AMD EPYC, Intel Xeon).", "HSE06 single point, 4 runs (156 atoms): 507 to 569 s each on 16 vCPUs (AMD EPYC)."]}